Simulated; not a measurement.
{"formula": "La4Ru", "space_group": "I4_1/amd", "property": "electric field gradients and quadrupole couplings", "method": {"name": "r²SCAN", "program": "dft", "known_error": "In our tests on 74 crystals, 83 quadrupole couplings of various elements lay typically 10% from the measured ones, and within 25% four times in five, though small ones can be far off."}, "notes": ["The gradients are for atoms at rest. Vzz is the tensor's principal value of largest size. A coupling is the size of eQVzz/h, for the isotope's tabulated quadrupole moment Q (Stone, IAEA, INDC(NDS)-0833, 2021)."], "caution": "Some of these results are doubtful; see the notes after them.", "values": {"sites": {"La": {"Vzz_1e21_V_per_m2": 12.1, "asymmetry": 0.39, "Vzz_axis": "towards a neighbouring Ru", "isotope": "139La", "quadrupole_coupling_size_MHz": 60.4, "highest_NQR_line_MHz": 12.7}, "Ru": {"Vzz_1e21_V_per_m2": -21.3, "asymmetry": 0.0, "isotope": "101Ru", "quadrupole_coupling_size_MHz": 237, "highest_NQR_line_MHz": 71.0}}}, "structure": {"origin_choice": 2, "cell": {"a": 8.872, "c": 8.799}, "sites": [["La", "16h", 0, 0.041, 0.2088], ["Ru", "4a", 0, 0.75, 0.125]], "relaxed_in": "r²SCAN", "starting_structure": "a calculated one from the Alexandria database"}, "ground_state": {"method": "r²SCAN", "program": "dft", "energy_above_hull_meV_per_atom": 0, "magnetic_order": "none"}, "notes_on_the_results": {"notes": ["At Ru, a coarser mesh of k-points may change the gradient by up to a quarter, or by 0.04 × 10²¹ V/m² where it is small."]}, "run_times": {"this_property": ["r²SCAN single point with electric field gradients (10 atoms, 11×11×11 k-mesh): 18 s on 16 vCPUs (AMD EPYC).", "r²SCAN single point with electric field gradients (10 atoms, 500 k-points): 41 s on 4 vCPUs (AMD EPYC).", "Together these used 7.5 vCPU-minutes."]}}